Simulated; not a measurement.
{"formula": "Y3Fe5O12", "space_group": "Ia-3d", "property": "relaxed structure and ground state", "method": {"name": "B3LYP", "program": "dft", "in_general": "The crystal is relaxed with density functional theory in a plane-wave PAW code, using B3LYP, a hybrid functional that was fitted to molecules, with a fifth of exact exchange, with spin. DFT starts from a learned potential's guess (PET-MAD or PET-OMat) where that lies near the starting structure, and from the starting structure too where the guess goes far. A few collinear magnetic orders are tried wherever a moment survives, and the relaxation keeps the starting symmetry unless such an order lowers it. All this is at 0 K, for perfectly ordered crystals, without zero-point energy, spin–orbit coupling, a Hubbard U or long-range dispersion forces. Here r²SCAN relaxes each crystal first and searches its magnetic orders. B3LYP then relaxes it again on a coarser k-mesh, and its energy is corrected to the usual mesh by the change that r²SCAN shows between the two. In HSE06, where we tested it, that leaves an error of about 2 meV per atom in an insulator, and up to 20 in a metal. Where both functionals give a crystal no moments and a gap of over 0.15 eV, and r²SCAN shows that the coarser mesh displaces its structure, that is corrected in the same way."}, "values": {"volume_Å3_per_atom": 12.12, "density_g_per_cm3": 5.06, "formation_energy_eV_per_atom": -2.647, "band_gap_eV": 3.3, "least_direct_gap_eV": 3.48, "magnetic_order": "ferrimagnetic", "net_spin_moment_μB_per_formula_unit": 5.0, "largest_atomic_spin_moment_μB": 3.96}, "structure": {"cell": {"a": 12.469}, "sites": [["Y", "24c", 0.125, 0, 0.25], ["Fe", "16a", 0, 0, 0], ["Fe", "24d", 0.375, 0, 0.25], ["O", "96h", 0.0268, 0.0558, 0.651]], "relaxed_in": "B3LYP", "starting_structure": "a measured one from the Crystallography Open Database", "before_relaxation": {"space_group": "Ia-3d", "cell": {"a": 12.375}, "sites": [["Y", "24c", 0.125, 0, 0.25], ["Fe", "16a", 0, 0, 0], ["Fe", "24d", 0.375, 0, 0.25], ["O", "96h", 0.0269, 0.057, 0.6501]]}}, "measured": ["Measured at an unlisted temperature: a = 12.375 Å (Nakatsuka et al., Acta Crystallographica B, 1995; COD 2101364). The relaxed volume is 2.3% larger. In the measured cell, the relaxed fractional coordinates put every atom within 0.02 Å of its measured place."], "notes_on_the_results": {"notes": ["Relaxed Y₃Fe₅O₁₂: space group Ia-3d, 80 atoms in the primitive cell, 12.12 Å³ per atom, 5.06 g/cm³", "Neighbours: Y has 8 O (4 at 2.36 and 4 at 2.47 Å). Fe1 has 6 O at 2.04 Å [FeO₆ octahedron, angles 84 to 96°]. Fe2 has 4 O at 1.87 Å [FeO₄ tetrahedron, angles 98 to 115°]. O has 2 Fe at 1.87 and 2.04 Å (126° apart) and 2 Y at 2.36 and 2.47 Å. The shortest Y–Fe distance is 3.12 Å, Fe–Fe 3.49 Å and Y–Y 3.82 Å.", "Formation energy: −2.647 eV per atom, from hcp Y (space group P6_3/mmc, antiferromagnetic in the lowest state that our search found in B3LYP, unlike the real metal), ferromagnetic bcc Fe (space group Im-3m) and O₂ molecules.", "Magnetism: undecided, since a doubled cell would be over our limit of 80 atoms, and so no order that alternates from cell to cell was tried. The results here are for the lowest order that was found without doubling the cell, which is ferrimagnetic, with a net moment of 5.00 μB per formula unit (μ₀M = 0.240 T). That doubt is from r²SCAN's search. Spins are opposed in all of the Fe1–Fe2 pairs at 3.49 Å and in none of the Fe2–Fe2 pairs at 3.82 Å. The moments within atomic spheres, whose radii are about 0.4 of each atom's shortest bond and so grow with it, are Fe1 −3.96, Fe2 3.69, O 0.08 μB. r²SCAN searched the magnetic orders from 78 collinear starts, and its best with opposed spins was then relaxed in B3LYP, as were parallel spins. In B3LYP it lies 206 meV per Fe below them. In r²SCAN itself, the best order with opposed spins lies 280 meV per Fe below parallel spins.", "r²SCAN had relaxed the crystal to 11.78 Å³ per atom.", "Band gap (B3LYP): 3.30 eV, from the top of the valence bands at Γ in the majority spin to the bottom of the conduction bands at Γ in the other. The least direct gap within one spin is 3.48 eV, at Γ. On this structure r²SCAN's gap is 1.56 eV, and its least direct gap within one spin is 1.75 eV."]}, "run_times": {"this_calculation": ["The learned potential PET-OMat, first guess at the structure, which DFT may not use (80 atoms): 10 s on 4 vCPUs (Intel Xeon).", "r²SCAN single point, 83 runs (80 atoms): from 16 s (3×3×3 k-mesh, light settings) to 8.5 min (3×3×3 k-mesh, spin-polarised, light settings) on 16 vCPUs, summing to 3.3 h.", "r²SCAN single point, 2 runs (80 atoms, 2 k-points, spin-polarised): 96 s to 1.9 min each on 4 vCPUs (Intel Xeon).", "r²SCAN relaxation, 2 runs (80 atoms, 3×3×3 k-mesh, spin-polarised): 2.8 min (5 steps) and 3.7 min (6 steps) on 16 vCPUs (AMD EPYC).", "B3LYP single point, 4 runs (80 atoms, spin-polarised): from 8.9 min to 14 min (both of those: 2 k-points) on 32 vCPUs (Intel Xeon), summing to 46 min.", "PBEsol+U single point, 2 runs (80 atoms, 2×2×2 k-mesh, spin-polarised): 2.2 to 2.4 min each on 4 vCPUs (Intel Xeon).", "B3LYP single point, with its SCF unconverged, 2 runs (80 atoms, 2 k-points, spin-polarised): 7.8 to 12 min each on 32 vCPUs (Intel Xeon).", "B3LYP relaxation, 2 runs (80 atoms, 2 k-points, spin-polarised, 5 steps): 21 to 30 min each on 32 vCPUs.", "r²SCAN single point with band energies, 3 runs (80 atoms, 4×4×4 k-mesh, spin-polarised): from 2.5 min (bands at 2 k-points) to 3.4 min (bands at 8 k-points) on 16 vCPUs (AMD EPYC), summing to 8.6 min.", "Together these used 120 vCPU-hours."]}}